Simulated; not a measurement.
{"formula": "Li2VCl4", "space_group": "Cmmm", "property": "effective masses", "method": {"name": "r²SCAN+U without spin–orbit coupling or phonons, as the bare bands' conductivity masses, averaged over each edge's carriers at 300 K", "program": "The DFT code and BoltzTraP2 26.3.1"}, "notes": ["A carrier's mass is the harmonic mean over directions.", "The distance to the next band is the least at one k-point, among the states within 0.1 eV of the edge.", "The moments are held in their order, which a real crystal may have lost at 300 K. Another order, even of nearly the same energy, can halve or double a heavy mass.", "These masses can depend strongly on the U, and with the same U two codes differed by a quarter in one of our tests. Real carriers in such a crystal may hop as small polarons, which are left out.", "The remaining notes are on the crystal's structure and ground state.", "In our tests on five chlorides and bromides, the gap in r²SCAN with a U was up to 1.5 eV too narrow.", "r²SCAN+U can choose the wrong magnetic order, or give one to a crystal that really has none."], "caution": "Some of these results are doubtful; see the notes after them.", "values": {"electron_mass_mₑ": 2.8, "electron_masses_by_direction_mₑ": {"along c": 1.6, "along a": 2.4, "along b": 28}, "electron_density_of_states_mass_mₑ": 4.7, "effective_density_of_conduction_states_at_300_K_per_cm3": 2.6e+20, "distance_to_the_next_conduction_band_of_its_spin_eV": 0.12, "hole_mass_mₑ": 8.5, "hole_masses_by_direction_mₑ": {"along c": 4.5, "along a": 10, "along b": 36}, "hole_density_of_states_mass_mₑ": 13, "effective_density_of_valence_states_at_300_K_per_cm3": 1.1e+21, "distance_to_the_next_valence_band_of_its_spin_eV": 0.0}, "structure": {"cell": {"a": 7.277, "b": 10.356, "c": 3.606}, "sites": [["Li", "4e", 0.25, 0.25, 0], ["V", "2c", 0.5, 0, 0.5], ["Cl", "4g", 0.2621, 0, 0], ["Cl", "4j", 0, 0.2593, 0.5]], "relaxed_in": "r²SCAN+U (U = 1 eV on V)", "starting_structure": "a calculated one from the Alexandria database"}, "ground_state": {"method": "r²SCAN+U", "program": "dft", "energy_above_hull_meV_per_atom": 0, "magnetic_order": "antiferromagnetic"}, "notes_on_the_results": {"notes": ["The magnetic cell is twice as large as the crystal's primitive cell. That folds the bands, so the next band can be the same one, brought from another wavevector."], "on_the_method": {"known_error": "We have no test on magnets or on bands as narrow as its holes', whose masses depend strongly on the functional and the U, and whose real carriers often hop as small polarons."}}, "run_times": {"this_property": ["r²SCAN+U single point with band energies, 5 runs (14 atoms, 144 k-points, spin-polarised): from 16 s to 39 s (both of those: bands at 320 k-points) on 16 vCPUs, summing to 2.1 min.", "BoltzTraP2, band interpolation and Boltzmann transport (14 atoms, 10 bands, 436 irreducible k-points): 6 s on 4 vCPUs (AMD EPYC).", "Together these used 34 vCPU-minutes."]}}